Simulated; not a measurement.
{"formula": "RbGe3TaO9", "space_group": "P-6c2", "property": "pair of antisites", "of": {"defect": "Ge and Ta on each other's sites", "charge": 0}, "method": {"name": "r²SCAN supercell, relaxed in a fixed cell", "program": "dft", "known_error": "It wasn't checked against measurement; in our tests larger cells changed it by up to 0.52 eV, and may change it by more where the two atoms aren't neighbours or leave their sites."}, "notes": ["Two nearby atoms of unlike elements, from among Ge, Rb and Ta, were exchanged in a supercell of 84 atoms that repeats every 10.2 Å, and all atoms were relaxed in the fixed cell.", "Only the neutral defect was calculated, though in a crystal with a gap a charged one may cost less.", "The values leave out spin–orbit coupling.", "The remaining notes are on the crystal's structure and ground state.", "In a wide-gap oxide of Ti, V, Nb, Ta, Mo or W, the gap in r²SCAN is typically 0 to 15% below the measured edge of absorption, by our tests."], "values": {"energy_to_exchange_two_nearby_atoms_eV": 1.52}, "structure": {"cell": {"a": 7.071, "c": 10.194}, "sites": [["Rb", "2a", 0, 0, 0], ["Ge", "6k", 0.4539, 0.0441, 0.25], ["Ta", "2c", "1/3", "2/3", 0], ["O", "6k", 0.4031, 0.2641, 0.25], ["O", "12l", 0.1059, 0.4355, 0.1104]], "relaxed_in": "r²SCAN", "starting_structure": "a measured one from the Crystallography Open Database"}, "ground_state": {"method": "r²SCAN", "program": "dft", "energy_above_hull_meV_per_atom": 7, "magnetic_order": "none"}, "notes_on_the_results": {"notes": ["The cheapest pair that stays exchanged is Ge–Ta (3.47 Å), whose exchange takes 1.52 eV.", "The mean distance to the atoms that were nearest to each site goes from 1.74 to 1.87 Å with Ta on Ge's site (4 O) and from 1.97 to 1.89 Å with Ge on Ta's site (6 O). The distances that shorten by 0.4 Å or more, to under 3.6 Å, are 1 O–Ta from 3.42 to 2.29 Å, 1 Ge–Ta from 4.09 to 3.58 Å, 1 Ge–O from 3.42 to 2.86 Å, 1 Ge–O from 4.00 to 3.43 Å, 2 Ge–O from 4.00 to 3.57 Å, 1 O–O from 3.23 to 2.73 Å and 9 more, which may include new bonds. One O atom moves by 0.8 Å.", "The crystal's gap in r²SCAN is 4.35 eV, and the swap leaves no level deep in it, and no free electrons or holes. Its filled levels lie up to about 0.2 eV above the valence band.", "A learned potential (PET-OMat) finds the crystal itself ready to distort, which may be its own error, so DFT started from the undistorted crystal. Other minima weren't looked for, and one may be lower. Also relaxed: Ge–Rb (3.99 Å), 5.51 eV higher; Rb–Ta (6.53 Å), 10.77 eV higher. Rb–Ta (4.08 Å) doesn't count, since on relaxing one of the two atoms goes back to its own site. Rb–Ta (6.53 Å), which is much dearer, fails a check, so its own energy is unsure. Of the 24 atoms over 5.4 Å away, it moves 4 by more than the 0.5 Å that is allowed. The largest such move is O's 0.56 Å, so the supercell may be too small for it, or the crystal unstable."]}, "run_times": {"this_property": ["The learned potential PET-OMat, relaxations of a supercell with an antisite pair, 2 runs (84 atoms): 64 s (1 defect position) and 2.1 min (3 defect positions) on 16 vCPUs (AMD EPYC).", "r²SCAN relaxation in a fixed cell, 6 runs (84 atoms, 2×2×2 k-mesh): from 59 s (8 steps) to 3.4 min (44 steps) on 16 vCPUs (AMD EPYC), summing to 12 min.", "r²SCAN single point, 12 runs (84 atoms): from 32 s (2×2×2 k-mesh, spin-polarised) to 86 s (3×3×3 k-mesh) on 16 vCPUs (AMD EPYC), summing to 10 min.", "r²SCAN single point, 2 runs (28 atoms): 15 s (24 k-points) and 24 s (81 k-points) on 4 vCPUs (AMD EPYC).", "Together these used 6.9 vCPU-hours.", "Its runs, timed or not, include those on the perfect crystal."]}}